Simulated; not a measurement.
{"formula": "HgZn2NpO6", "space_group": "P-1", "property": "relaxed structure and formation energy", "method": {"name": "r²SCAN", "program": "dft", "known_error": "On compounds of Pa to Cm in our tests, with or without rVV10, it missed over 50 measured formation enthalpies by 0.07 to 0.08 eV per atom and 147 volumes by 2.2% on average."}, "notes": ["A learned potential took the relaxation's first steps, and DFT finished it. No distortion of lower symmetry was looked for, except any that an order of spins or orbitals brings, so the crystal may be unstable against one.", "The values with spin–orbit coupling rest on a further run, with no atom moved and the spins started along c. All the others leave it out. With Pa to Cm we haven't tested the coupling's effect on the formation energy against measurement, and it can differ much between functionals and between programs.", "The hull is built from a list of measured and predicted phases of these elements, in the same method. Most of those were relaxed by a learned potential and then loosely by DFT, which in a few left the potential's cell as it was.", "In our tests the cohesive energies of Th to Cm missed by up to 1 eV per atom.", "A label such as O1 counts that element's sites, in the structure's order.", "Our list of phases has no other structure of this formula, so none was compared.", "A partly filled 5f shell has several states in r²SCAN, and a calculation can end in one that is up to 0.1 eV per atom above the lowest, with another gap and another ranking of the magnetic orders.", "The moments on neptunium are the spins alone, without the orbital moment, which opposes the spin and is usually as large or larger. The real moments on neptunium, and their order, may be quite different, or they may vanish.", "Neptunium has no stable isotope, so this crystal is radioactive.", "Its gap is called direct or indirect in the zone of the magnetic cell, which is twice as large as the crystal's primitive cell and folds its bands. r²SCAN puts the filled 5f levels of neptunium too high and the empty ones too low, so the real gap may be much wider than r²SCAN's, as it was by 1.5 to 2 eV in our tests of three dioxides.", "With spin–orbit coupling a gap in r²SCAN is usually too narrow, so it needn't be nearer the real one than the gap without.", "r²SCAN can choose the wrong magnetic order, or give one to a crystal that really has none."], "structure": {"cell": {"a": 5.533, "b": 5.758, "c": 5.817, "alpha": 118.57, "beta": 97.33, "gamma": 108.33}, "sites": [["Hg", "1a", 0, 0, 0], ["Zn", "2i", 0.1691, 0.4958, 0.7159], ["Np", "1f", 0.5, 0, 0.5], ["O", "2i", 0.2268, 0.6349, 0.4661], ["O", "2i", 0.2384, 0.8304, 0.078], ["O", "2i", 0.3016, 0.2182, 0.6774]], "relaxed_in": "r²SCAN", "before_relaxation": {"source": "a calculated one from the Alexandria database", "space_group": "P-1", "cell": {"a": 5.698, "b": 5.836, "c": 6.006, "alpha": 118.34, "beta": 99.28, "gamma": 107.63}, "sites": [["Hg", "1a", 0, 0, 0], ["Zn", "2i", 0.1787, 0.5089, 0.7168], ["Np", "1f", 0.5, 0, 0.5], ["O", "2i", 0.2183, 0.6534, 0.4736], ["O", "2i", 0.2449, 0.8356, 0.0783], ["O", "2i", 0.3225, 0.2378, 0.6659]]}}, "values": {"formation_energy_eV_per_atom": -1.903, "energy_above_hull_meV_per_atom": 24, "cohesive_energy_eV_per_atom": 4.38, "band_gap_eV": 1.89, "gap_is_direct": true, "least_direct_gap_eV": 1.89, "density_g_per_cm3": 7.57, "volume_Å3_per_atom": 14.56, "magnetic_order": "antiferromagnetic", "kind_of_order_is_decided_in_this_method": true, "net_moment_μB_per_formula_unit": 0.0, "formation_energy_with_spin_orbit_eV_per_atom": -1.931, "band_gap_with_spin_orbit_eV": 1.66, "dimensions_of_bonding": 3, "is_polar": false, "nearest_neighbours_Å": {"Zn–O": 1.89, "Np–O": 1.94, "Hg–O": 2.0}, "neighbours": {"Hg": "2 O at 2.00 Å (180° apart)", "Zn": "4 O at 1.89 to 2.02 Å [ZnO₄, with angles of 85 to 121°]", "Np": "6 O (2 at 1.94, 2 at 2.07 and 2 at 2.23 Å) [NpO₆ octahedron, uneven bonds]", "O1": "2 Zn at 1.98 and 2.02 Å and 1 Np at 2.07 Å", "O2": "1 Zn at 1.94 Å, 1 Hg at 2.00 Å and 1 Np at 2.23 Å", "O3": "1 Zn at 1.89 Å and 1 Np at 1.94 Å"}, "shortest_distances_of_other_pairs_Å": {"Zn–Zn": 2.96, "Hg–Zn": 3.09, "Zn–Np": 3.49, "Hg–Np": 3.75}, "lowest_mixture_of_other_formulas": [{"formula": "HgNpO4", "space_group": "Cmmm", "share_of_atoms": 0.6, "formation_energy_eV_per_atom": -2.122, "structure_is_from": "our own calculations"}, {"formula": "ZnO", "space_group": "P6_3mc", "share_of_atoms": 0.4, "formation_energy_eV_per_atom": -1.636, "structure_is_from": "the Materials Project"}], "energy_above_that_mixture_meV_per_atom": 24}, "notes_on_the_results": {"notes": ["Through its 4 O, Zn shares an edge with 1 Zn, and corners with 4 Np. Through its 6 O, Np shares corners with 8 Zn. That count leaves out Hg.", "The formation energy is relative to solid Hg, hcp Zn, α-Np and O₂ molecules."]}, "run_times": {"relaxation_and_ground_state": ["The learned potential PET-OMat, first guess at the structure, which DFT may not use (10 atoms): 11 s on 4 vCPUs (Intel Xeon).", "r²SCAN single point, 12 runs: from 10 s (10 atoms, 48 k-points, spin-polarised, light settings) to 57 s (20 atoms, 24 k-points, spin-polarised, light settings) on 4 vCPUs, summing to 4.7 min.", "r²SCAN single point, 12 runs (spin-polarised): from 20 s (10 atoms, 294 k-points) to 2.8 min (20 atoms, 147 k-points) on 16 vCPUs, summing to 8.2 min.", "r²SCAN relaxation (10 atoms, 4×4×4 k-mesh, spin-polarised, 13 steps): 1.8 min on 16 vCPUs (Intel Xeon).", "r²SCAN single point with band energies, 4 runs (20 atoms, spin-polarised): from 13 s (24 k-points, bands at 13 k-points) to 2.4 min (147 k-points, bands at 30 k-points) on 16 vCPUs (Intel Xeon), summing to 6.5 min.", "r²SCAN+SOC single point with band energies, 2 runs (20 atoms, 24 k-points): 2.8 min (bands at 13 k-points) and 14 min (with a search for the band edges over many further k-points) on 16 vCPUs (Intel Xeon).", "Together these used 9.3 vCPU-hours."]}}